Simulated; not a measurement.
{"formula": "LiLa2OsO6", "space_group": "P2_1/c", "property": "electric field gradients and quadrupole couplings", "method": {"name": "r²SCAN", "program": "dft", "known_error": "These runs use the DFT code's usual PAW data, as the ground state did."}, "notes": ["The gradients are for atoms at rest. Vzz is the tensor's principal value of largest size. A coupling is the size of eQVzz/h, for the isotope's tabulated quadrupole moment Q (Stone, IAEA, INDC(NDS)-0833, 2021). A site's number counts its element's sites in the structure's order.", "Spin–orbit coupling is left out, which can move the gradients at and beside Os. In our tests it moved some heavy elements' by next to nothing, and Bi's in Bi₂Se₃ by over half.", "We haven't compared a gradient at Os with measurement, so the known error doesn't cover it.", "The gradient at Os depends on how its open d shell is filled, which spin–orbit coupling, left out here, can change. In our tests on four salts of Fe with nearly degenerate d orbitals, the splittings were mostly 1.6 to 3 times too large.", "The remaining notes are on the crystal's structure and ground state.", "With spin–orbit coupling a gap in r²SCAN is usually too narrow, so it needn't be nearer the real one than the gap without.", "The magnetic orders were compared without spin–orbit coupling, which is strong on Os, and can change which is lowest.", "r²SCAN can choose the wrong magnetic order, or give one to a crystal that really has none."], "caution": "The crystal's structure or ground state is in some doubt; see the notes after the results.", "values": {"sites": {"Li": {"Vzz_1e21_V_per_m2": -0.034, "asymmetry": 0.46, "isotope": "7Li", "quadrupole_coupling_size_MHz": 0.033, "highest_NQR_line_MHz": 0.017}, "La": {"Vzz_1e21_V_per_m2": -10.5, "asymmetry": 0.48, "isotope": "139La", "quadrupole_coupling_size_MHz": 52.5, "highest_NQR_line_MHz": 11.0}, "Os": {"Vzz_1e21_V_per_m2": -1.67, "asymmetry": 0.5, "Vzz_axis": "at 45° to its shortest bond (to O)", "isotope": "189Os", "quadrupole_coupling_size_MHz": 34.7, "highest_NQR_line_MHz": 18.1}, "O1": {"Vzz_1e21_V_per_m2": 4.72, "asymmetry": 0.49, "isotope": "17O", "quadrupole_coupling_size_MHz": 2.92, "highest_NQR_line_MHz": 0.84}, "O2": {"Vzz_1e21_V_per_m2": 5.05, "asymmetry": 0.53, "isotope": "17O", "quadrupole_coupling_size_MHz": 3.13, "highest_NQR_line_MHz": 0.894}, "O3": {"Vzz_1e21_V_per_m2": 4.94, "asymmetry": 0.25, "isotope": "17O", "quadrupole_coupling_size_MHz": 3.06, "highest_NQR_line_MHz": 0.906}}}, "structure": {"cell": {"a": 5.562, "b": 5.674, "c": 9.628, "beta": 125.14}, "sites": [["Li", "2a", 0, 0, 0], ["La", "4e", 0.2396, 0.0479, 0.7489], ["Os", "2d", 0.5, 0, 0.5], ["O", "4e", 0.1745, 0.1979, 0.4578], ["O", "4e", 0.2596, 0.7179, 0.455], ["O", "4e", 0.3399, 0.0208, 0.2578]], "relaxed_in": "r²SCAN", "starting_structure": "a calculated one from the Materials Project"}, "ground_state": {"method": "r²SCAN", "program": "dft", "energy_above_hull_meV_per_atom": 0, "magnetic_order": "antiferromagnetic"}, "notes_on_the_results": {"notes": ["By Löwdin's projections in the DFT code, Os's d orbitals hold 5.75 electrons, and dxy + dx²−y² − (dxz + dyz)/2 − dz² is 0.00, with z along the axis of Vzz. These counts move charge from anions to cations, so they compare only between sites with like neighbours, and to about 0.03 electron. A positive imbalance makes Vzz more positive, but uneven p orbitals, which aren't counted, often outweigh it.", "The gradients are those of the magnetic state, whose order, uneven filling of the orbitals or slight distortion can give a site a gradient or an asymmetry that the structure's symmetry forbids. Where it makes a site's atoms differ, the largest is given. Vzz runs from −1.67 to −1.43 at Os. An NQR line leaves out the hyperfine field of that order, which would split it.", "The remaining notes are on the crystal's structure and ground state.", "The ground state's band edges weren't searched for again with spin–orbit coupling, so its gap with that may be too wide.", "Without a U, the gap in r²SCAN of a compound with moments on an open d shell can be several times too narrow."]}, "run_times": {"this_property": ["r²SCAN single point with electric field gradients (40 atoms, 96 k-points, spin-polarised): 3.6 min on 16 vCPUs (Intel Xeon).", "r²SCAN single point (40 atoms, 96 k-points, spin-polarised): 84 s on 16 vCPUs (AMD EPYC).", "Together these used 80 vCPU-minutes."]}}